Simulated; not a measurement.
{"formula": "Rb2MoS4", "space_group": "Pnma", "property": "band gap under pressure", "method": {"name": "r²SCAN+rVV10, from cells of slightly less and more volume with the shape and atoms relaxed, at 0 K", "program": "dft", "known_error": "In our tests of r²SCAN on nine mostly stiff crystals without moments, the gap's dE/d ln V was on average 1.0 eV from the measured one and its dE/dP 7 meV per GPa, though a soft crystal's error per GPa can be many times that."}, "notes": ["The remaining notes are on the crystal's structure and ground state.", "The gap in r²SCAN+rVV10 is typically 20 to 30% too narrow, by our tests."], "values": {"gap_slope_with_pressure_meV_per_GPa": -61.9, "gap_slope_with_log_volume_eV": 1.16, "least_direct_gap_slope_with_log_volume_eV": 1.16, "hydrostatic_bulk_modulus_GPa": 18.8}, "structure": {"cell": {"a": 9.619, "b": 6.964, "c": 12.34}, "sites": [["Rb", "4c", 0.0413, 0.25, 0.1654], ["Rb", "4c", 0.3404, 0.25, 0.8909], ["Mo", "4c", 0.2513, 0.25, 0.5733], ["S", "4c", 0.2128, 0.25, 0.3988], ["S", "4c", 0.4757, 0.25, 0.6084], ["S", "8d", 0.1544, 0.5032, 0.6446]], "relaxed_in": "r²SCAN+rVV10", "starting_structure": "a measured one from the Crystallography Open Database"}, "ground_state": {"method": "r²SCAN+rVV10", "program": "dft", "energy_above_hull_meV_per_atom": 0, "band_gap_eV": 1.73, "magnetic_order": "none"}, "notes_on_the_results": {"notes": ["With 2% less and more volume (steps of 0.02 in ln V), and the shape and atoms relaxed, the pressure changes by +0.40 and −0.35 GPa, which is a bulk modulus of 18.8 GPa. Each 1% of volume changes a by 0.33%, b by 0.32% and c by 0.35%.", "The r²SCAN+rVV10 gap changes by −24 meV when squeezed and by +23 meV when stretched, so dE/d ln V is 1.16 eV and dE/dP is −61.9 meV per GPa.", "The gap stays direct, so the least direct gap has nearly the same slope."]}, "run_times": {"this_property": ["r²SCAN+rVV10 relaxation in a fixed cell, 6 runs (28 atoms, 48 k-points): from 18 s (1 step) to 41 s (5 steps) on 16 vCPUs (AMD EPYC), summing to 2.9 min.", "r²SCAN+rVV10 single point with band energies, 3 runs (28 atoms, 12 k-points): from 9 s (bands at 20 k-points) to 12 s (bands at 19 k-points) on 16 vCPUs (AMD EPYC), summing to 32 s.", "Together these used 55 vCPU-minutes."]}}